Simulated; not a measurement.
{"formula": "MnPO4", "space_group": "Pnma", "property": "relaxed structure and formation energy", "method": {"name": "r²SCAN+U (U = 1.7 eV on Mn)", "program": "dft", "known_error": "On oxides and halides with a U in our tests, it missed measured formation enthalpies by 0.03 eV per atom and volumes by 1% on average. Its competing phases and elements may have used any of our builds. Put on one zero, their energies agreed within 0.13 meV per atom in nine of ten, but about one magnetic run in fifty ended in another state."}, "notes": ["The hull is built from a list of measured and predicted phases of these elements, in the same method. Most of those were relaxed by a learned potential and then loosely by DFT, which in a few left the potential's cell as it was.", "The energies of the metals with a U, and of O₂, F₂ and Cl₂, each have a shift that is fitted to measured formation enthalpies.", "A label such as O1 counts that element's sites, in the structure's order.", "The formation energy is relative to Mn's fitted energy, black P (measured enthalpies usually start from red P or else from white P, which lies higher) and O₂'s fitted energy.", "In our tests on oxides, the gap in r²SCAN with a U missed measured ones by 0.5 eV on average, and was about as often too wide as too narrow.", "r²SCAN+U can choose the wrong magnetic order, or give one to a crystal that really has none."], "caution": "Some of these results are doubtful; see the notes after them.", "values": {"formation_energy_eV_per_atom": -2.324, "energy_above_hull_meV_per_atom": 16, "band_gap_eV": 1.49, "gap_is_direct": false, "least_direct_gap_eV": 1.51, "density_g_per_cm3": 3.6, "volume_Å3_per_atom": 11.53, "magnetic_order": "antiferromagnetic", "kind_of_order_is_decided_in_this_method": true, "net_moment_μB_per_formula_unit": 0.0, "dimensions_of_bonding": 3, "is_polar": false, "nearest_neighbours_Å": {"P–O": 1.53, "Mn–O": 1.86}, "neighbours": {"Mn": "6 O (4 at 1.86 to 1.99 and 2 at 2.32 Å)", "P": "4 O (2 at 1.53 and 2 at 1.55 Å)", "O1": "1 P at 1.53 Å and 1 Mn at 1.87 Å (P–O–Mn 134°)", "O2": "1 P at 1.53 Å and 1 Mn at 1.86 Å (P–O–Mn 131°)", "O3": "1 P at 1.55 Å and 2 Mn at 1.99 and 2.32 Å"}, "shortest_distances_of_other_pairs_Å": {"Mn–Mn": 3.89}, "lowest_mixture_of_other_formulas": [{"formula": "Mn7(P2O7)4", "space_group": "C222_1", "share_of_atoms": 0.597, "formation_energy_eV_per_atom": -2.424, "structure_is_from": "the Materials Project"}, {"formula": "MnP2O7", "space_group": "P-1", "share_of_atoms": 0.278, "formation_energy_eV_per_atom": -2.249, "structure_is_from": "the Materials Project"}, {"formula": "MnO2", "space_group": "P4_2/mnm", "share_of_atoms": 0.125, "formation_energy_eV_per_atom": -1.836, "structure_is_from": "the Materials Project"}], "energy_above_that_mixture_meV_per_atom": -22}, "measured": ["Measured: density 3.4 g/cm³ (purpurite)."], "structure": {"cell": {"a": 9.681, "b": 5.941, "c": 4.812}, "sites": [["Mn", "4c", 0.2133, 0.25, 0.0839], ["P", "4c", 0.4023, 0.25, 0.6013], ["O", "4c", 0.0583, 0.25, 0.8505], ["O", "4c", 0.3773, 0.25, 0.2874], ["O", "8d", 0.1673, 0.5476, 0.2478]], "relaxed_in": "r²SCAN+U (U = 1.7 eV on Mn)", "before_relaxation": {"source": "a calculated one from the Open Quantum Materials Database", "space_group": "Pnma", "cell": {"a": 9.644, "b": 5.929, "c": 4.777}, "sites": [["Mn", "4c", 0.2176, 0.25, 0.0763], ["P", "4c", 0.4055, 0.25, 0.6035], ["O", "4c", 0.062, 0.25, 0.8357], ["O", "4c", 0.3849, 0.25, 0.2843], ["O", "8d", 0.1666, 0.5466, 0.2505]]}}, "notes_on_the_results": {"notes": ["A learned potential took the relaxation's first steps, and DFT finished it. Its relaxation looked for no distortion of lower symmetry, except any that an order of spins or orbitals brings. A separate calculation of its harmonic phonons, in the same method, gave an imaginary mode. That may mean that the crystal would distort at 0 K, but in a metal or a magnet it can also be only an error of that calculation. These values are for the structure as given.", "Through its 6 O, Mn shares an edge with 1 P, and corners with 4 Mn (Mn–O–Mn 129°) and 4 P. Through its 4 O, P shares an edge with 1 Mn, and corners with 4 Mn.", "The crystal lies 16 meV per atom above another structure of this formula, one built by analogy with a form of MnAsO₄, in space group P2_1/c. That structure has a formation energy of −2.340 eV per atom and 11.3 Å³ per atom, and is listed with 24 atoms in its primitive cell. On its own mesh of k-points, that structure's gap is 1.2 eV in r²SCAN+U (a full calculation may find another magnetic order, and a gap that differs by about 1 eV).", "Occupations of the d shells' natural orbitals, out of 1 for each spin, with U = 1.7 eV on Mn: Mn, majority 0.99 × 4, 0.42 and minority 0.23, 0.11, 0.09, 0.07, 0.06.", "The electrons with a U may settle in several states, and this is the lowest that a search found in this cell.", "The band gap is indirect, from the zone-boundary point k = (0, 0, 0.5) to Γ. The least direct gap lies at the zone-boundary point k = (0, 0, 0.5). Here k is in the reciprocal axes of the conventional cell."]}, "run_times": {"relaxation_and_ground_state": ["The learned potential PET-OMat, first guess at the structure, which DFT may not use (24 atoms): 10 s on 4 vCPUs (AMD EPYC).", "r²SCAN+U single point, 4 runs (24 atoms, spin-polarised): from 11 s (16 k-points, light settings) to 37 s (36 k-points) on 4 vCPUs, summing to 73 s.", "r²SCAN+U single point, 20 runs (spin-polarised): from 7 s (24 atoms, 90 k-points, light settings) to 34 s (24 atoms, 144 k-points) on 16 vCPUs (AMD EPYC), summing to 5.1 min.", "r²SCAN+U search for the lowest filling of the orbitals, 2 runs (24 atoms, 12 k-points, spin-polarised, light settings): 15 to 76 s each on 4 vCPUs (Intel Xeon).", "r²SCAN+U relaxation, 2 runs (24 atoms, spin-polarised, 6 steps): 21 s (36 k-points) and 27 s (72 k-points) on 16 vCPUs (AMD EPYC).", "r²SCAN+U single point with band energies, 2 runs (24 atoms, 144 k-points, spin-polarised): 20 s (bands at 8 k-points) and 32 s (bands at 72 k-points) on 16 vCPUs (AMD EPYC).", "Together these used 2.0 vCPU-hours."]}}